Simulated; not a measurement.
{"reaction": "[NbO(H₂PO₄)(OH)₂(H₂O)₂] + H₃PO₄ ⇌ [NbO(H₂PO₄)₂(OH)(H₂O)₂] + H₂O", "what": "Exchange of hydroxide, oxide or water for H₃PO₄, to give Nb(V) with 2 × phosphate, at a net charge of 0", "ligand": {"name": "phosphate", "as_a_neutral_molecule": "H₃PO₄", "SMILES_without_its_movable_protons,_and_with_its_donors_numbered": "[O-:1]P([O-:2])([O-:3])=[O:4]"}, "about": "An equilibrium in water at 25 °C and infinite dilution, of the sort that decides what wet etches, cleans and polishes dissolve and keep in solution. A complex here has one central atom, and is given in its lowest form found, with whatever number of bound waters that has. Ions and ligands are crossed to fill series, so many of these species would really precipitate, polymerise or react further, or form too slowly to be seen, and none of that is considered.", "series": ["Exchange of hydroxide, oxide or water for H₃PO₄, to give M(V) with 2 × phosphate, at a net charge of 0", "Exchange of hydroxide, oxide or water for L, with a charge of 0, to give Nb(V) with 2 × L, at a net charge of 0", "Exchange of hydroxide, oxide or water for H₃PO₄, to give Nb(V) with n × phosphate, at a net charge of 0", "Exchange of hydroxide, oxide or water for H₃PO₄, to give Nb(V) with 2 × phosphate, at a net charge of q"], "method": {"solvent": "There are two models of the water, both inside a continuum. The fuller one gives each solute 12 explicit outer waters, beyond any that are bound to its centre. The other has no outer waters. The continuum has no hydrogen bonds, and hydrates small or highly charged ions too weakly, so without outer waters a reaction that neutralises charge is often too favourable by many powers of ten.", "structures": "The learned potential OrbMol-v2, with a cheap continuum and corrections from DFT, searched the number of bound waters, the donors, the protons' places, the shape and the conformation. The lowest forms were then relaxed in B3LYP-D4 by PySCF, in C-PCM water with SMD's radii, with def2-SVP on H to F, def2-TZVP on heavier atoms (less the main groups' f functions), and diffuse functions on N, chalcogens and halogens. They were ranked by their free energy in ωB97M-V, the main method, less 8 kJ/mol for each bound water, which is our estimate of its gain from outer waters. The lowest was given outer waters, as were any close second and any likely form with one or two more bound waters, which may last only among outer ones. The lowest of those was then taken, by that method and the potential's vibrations, or by DFT's own where those were in doubt. It's used in every method. The model with no outer waters uses the form from which that cluster was begun, which needn't be its own lowest. Except under its clusters, a species is described below as it is with no outer waters.", "outer_waters": "The learned potential searched about 250 arrangements of the outer waters on that form, and B3LYP-D4 relaxed the whole of the likeliest cluster in which the solute keeps its protons and ligands. Its vibrations are from one-sided differences of DFT's forces, less the potential's estimate of their anharmonic error. A solute X has the chemical potential of X(H₂O)₁₂, less that of (H₂O)₁₂ at a twelfth of the liquid's concentration. One minimum so stands for the liquid's many arrangements. Bound waters may come off as it relaxes, which leaves more than 12 outer ones, and those further ones are subtracted at water's own chemical potential. The solute's conformation isn't searched again among the waters, so it may keep an inner hydrogen bond that they would really open. A free ligand, or an ion with only water's ligands, usually has the mean of two or three independent searches. Any CCSD(T) value with outer waters is ωB97M-V's, plus what CCSD(T) changes in the reaction without them, in which each proton is for this counted as H₃O⁺ less H₂O. There is none if a species has another form among the waters.", "free_energies": "All methods share the terms for nuclear motion: a rigid rotor with B3LYP-D4's unscaled harmonic vibrations, from differences of its forces, with Grimme's free-rotor entropy for modes under about 100 cm⁻¹. Small imaginary wavenumbers, which waters' nearly free turns often give, count as real. The terms include the spin's multiplicity and the symmetry number, which for a complex and its clusters is that of its donors on the nearest ideal polyhedron, halved if it's chiral and its ligand isn't. A linear complex has the whole molecule's, if that is larger. Other forms, conformers and orbital degeneracy aren't counted. Solutes are at 1 mol/L, and water is the pure liquid.", "stand_ins": "So it searched again, with a closed-shell element standing in for the centre, for the outer waters of [NbO(H₂PO₄)(OH)₂(H₂O)₂], and for the outer waters of [NbO(H₂PO₄)₂(OH)(H₂O)₂]. DFT relaxed both results with the real element, and the second was taken if it was clearly lower or a new form.", "energies": "Final energies are single points by PySCF, in the def2-TZVPD basis with density fitting, in SMD's continuum of water at 25 °C, with SMD18's radii for Br and I and at least 2 Å for each metal. Elements past Kr have def2's scalar-relativistic core potentials, and there is no other relativity, no spin–orbit coupling and no counterpoise correction. The second continuum is C-PCM, with 1.2 times the van der Waals radii (1.32 Å for H, and at least 2.4 Å for metals) and no surface tensions. The values in a vacuum are on the same structures. There most ions with two or more negative charges don't bind their last electrons, which only the basis holds in.", "water": "With outer waters, a water molecule's chemical potential is the step from (H₂O)₁₂ to (H₂O)₁₃, by the means of about 16 searches of each. Without them, it's that of one molecule in the continuum, at 55.34 mol/L.", "properties": "Charges, spins and Wiberg's bond orders are of ωB97M-V's orbitals in SMD, in intrinsic atomic orbitals that are built on the free atoms' Hartree–Fock orbitals. The frontier levels are that calculation's too, where the lowest empty one is often a diffuse state, and the dipole is about the centre of mass.", "tests": "Of 464 species that were searched again with twice the starts, 13 came out over 14 kJ/mol lower with outer waters, which is 2.5 powers of ten in a constant, and 13 as much higher. The largest fall was 25 kJ/mol. Of 925 searches of outer waters on ions that had several, 1 ended over 25 kJ/mol above their middle one, or the lower of two. Such a stray is left out, but wouldn't be noticed in a complex with a ligand, which nearly always has only one. In 189 reactions with no outer waters, ωB97M-V/def2-QZVPPD was 2.9 kJ/mol from the main method on average (4.2% of their free energies' mean size). In 189 reactions with no outer waters, ωB97M-V by Psi4 was 0.9 kJ/mol from the main method on average (1.3% of their free energies' mean size).", "runs": "The runs below include those on rival forms, whose warnings needn't apply to the forms that are used."}, "results": [{"model": "with 12 outer waters", "equation": "[NbO(H₂PO₄)(OH)₂(H₂O)₂] + H₃PO₄ ⇌ [NbO(H₂PO₄)₂(OH)(H₂O)₂] + H₂O", "known_error": "We found too few measured constants of this sort to check it. As a rough guide, this is the check of our binding constants. Against 553 binding constants that were measured, or follow from measured constants, ωB97M-V's values with 12 outer waters were 2.5 powers of ten off on average (50% of their mean size), with a mean error of +1.8.", "scatter": "Independent searches of one solute's outer waters scatter by about 6 kJ/mol, which here is a standard deviation of about 1.5 in the value.", "log₁₀ K of exchange": {"ωB97M-V": 3.2, "PBE0-D3(BJ)": 3.8, "r²SCAN-D4": 2.3}, "agreement": "The 3 methods agree in sign, and span 1.5, or 47% of ωB97M-V's value. They share the structures and the model of the water, whose errors aren't in that spread."}, {"model": "with no outer waters", "equation": "[NbO(H₂PO₄)(OH)₂(H₂O)₂] + H₃PO₄ ⇌ [NbO(H₂PO₄)₂(OH)(H₂O)₂] + H₂O", "known_error": "We found too few measured constants of this sort to check it. As a rough guide, this is the check of our binding constants. Against 553 binding constants that were measured, or follow from measured constants, ωB97M-V's values with no outer waters were 9.3 powers of ten off on average (185% of their mean size), with a mean error of +9.3.", "log₁₀ K of exchange": {"ωB97M-V": 6.1, "PBE0-D3(BJ)": 6.9, "r²SCAN-D4": 6.4, "LC-ωPBE-D3(BJ)": 7.3}, "agreement": "The 4 methods agree in sign, and span 1.2, or 20% of ωB97M-V's value. They share the structures and the model of the water, whose errors aren't in that spread.", "in_another_continuum": {"ωB97M-V in C-PCM": 6.9}}], "free_energy's_parts_kJ_per_mol": {"ωB97M-V energy in a vacuum": -121.2, "ωB97M-V SMD solvation": 57.9, "B3LYP-D4 nuclear motion, with spin and symmetry": 28.4, "total with no outer waters": -35.0, "ωB97M-V change to the model with outer waters": 16.5, "total with 12 outer waters": -18.4}, "species": [{"species": "[NbO(H₂PO₄)(OH)₂(H₂O)₂]", "spin": "singlet", "coordination_number": 6, "shape": "distorted octahedral", "opposite_each_other": ["H₂O and O", "H₂O and OH", "OH and phosphoryl O of H₂PO₄"], "bonds_to_the_centre": [{"donor": "phosphoryl O of H₂PO₄", "B3LYP-D4_lengths_Å": [2.081], "ωB97M-V_bond_orders": [0.48]}, {"donor": "O", "B3LYP-D4_lengths_Å": [1.729], "ωB97M-V_bond_orders": [1.86]}, {"donor": "OH", "B3LYP-D4_lengths_Å": [1.929, 1.96], "ωB97M-V_bond_orders": [0.91, 0.8]}, {"donor": "H₂O", "B3LYP-D4_lengths_Å": [2.238, 2.451], "ωB97M-V_bond_orders": [0.3, 0.17]}], "ωB97M-V_charges_e": {"Nb": 1.83, "H₂PO₄": -0.68, "OH, on average": -0.39, "H₂O, on average": 0.14, "O": -0.66}, "the_ligands'_movable_protons_are_on": {"phosphoryl O": 2}, "most_positive_proton": {"on": "O", "ωB97M-V_charge_e": 0.448, "B3LYP-D4_bond_length_Å": 0.972}, "ωB97M-V_levels_eV": {"highest filled": -11.018, "lowest empty": 0.534}, "ωB97M-V_dipole_D": 17.43, "ωB97M-V_SMD_solvation_energy_kJ_per_mol": -220.0, "B3LYP-D4_zero_point_energy_kJ_per_mol": 308.4, "symmetry_number": 0.5, "searched": {"relaxations by the learned potential": 660, "constitutions ranked by DFT": 89, "forms that DFT began to relax": 19}, "other_forms": [{"form": "[NbO(H₂PO₄)(OH)₂(H₂O)]", "spin": "singlet", "shape": "octahedral", "donors": {"phosphoryl O of H₂PO₄": 2, "H₂O": 1, "OH": 2, "O": 1}, "the_ligands'_movable_protons_are_on": {"phosphoryl O": 2}, "free_energy_above_it_with_no_outer_waters_kJ_per_mol": {"ωB97M-V": 13.1, "PBE0-D3(BJ)": 13.4, "r²SCAN-D4": 15.1, "LC-ωPBE-D3(BJ)": 12.3}}], "its_clusters_with_outer_waters": [{"hydrogen_bonds_given_to_the_outer_waters": 5, "hydrogen_bonds_taken_from_them": 5, "ωB97M-V_charge_on_them_e": 0.24, "B3LYP-D4_bonds_to_the_centre_Å": {"phosphoryl O of H₂PO₄": [2.085], "O": [1.753], "OH": [1.907, 1.977], "H₂O": [2.161, 2.398]}, "ωB97M-V_chemical_potential_less_that_with_no_outer_waters_kJ_per_mol": -31.4}]}, {"species": "H₃PO₄", "spin": "singlet", "the_ligands'_movable_protons_are_on": {"phosphoryl O": 3}, "most_positive_proton": {"on": "O", "ωB97M-V_charge_e": 0.447, "B3LYP-D4_bond_length_Å": 0.974}, "ωB97M-V_most_negative_donor's_charge_e": -1.07, "ωB97M-V_levels_eV": {"highest filled": -11.411, "lowest empty": 0.732}, "ωB97M-V_dipole_D": 5.22, "ωB97M-V_SMD_solvation_energy_kJ_per_mol": -77.8, "B3LYP-D4_zero_point_energy_kJ_per_mol": 125.3, "symmetry_number": 1, "searched": {"relaxations by the learned potential": 176, "constitutions ranked by DFT": 1, "forms that DFT began to relax": 5}, "its_clusters_with_outer_waters": [{"hydrogen_bonds_given_to_the_outer_waters": 3, "hydrogen_bonds_taken_from_them": 3, "ωB97M-V_charge_on_them_e": 0.23, "ωB97M-V_chemical_potential_less_that_with_no_outer_waters_kJ_per_mol": -22.8}, {"hydrogen_bonds_given_to_the_outer_waters": 3, "hydrogen_bonds_taken_from_them": 5, "ωB97M-V_charge_on_them_e": 0.2, "ωB97M-V_chemical_potential_less_that_with_no_outer_waters_kJ_per_mol": -31.6}, {"hydrogen_bonds_given_to_the_outer_waters": 3, "hydrogen_bonds_taken_from_them": 4, "ωB97M-V_charge_on_them_e": 0.23, "ωB97M-V_chemical_potential_less_that_with_no_outer_waters_kJ_per_mol": -32.0}]}, {"species": "[NbO(H₂PO₄)₂(OH)(H₂O)₂]", "spin": "singlet", "coordination_number": 6, "shape": "distorted octahedral", "opposite_each_other": ["H₂O and O", "H₂O and phosphoryl O of H₂PO₄", "OH and phosphoryl O of H₂PO₄"], "bonds_to_the_centre": [{"donor": "phosphoryl O of H₂PO₄", "B3LYP-D4_lengths_Å": [2.002, 2.054], "ωB97M-V_bond_orders": [0.63, 0.52]}, {"donor": "O", "B3LYP-D4_lengths_Å": [1.723], "ωB97M-V_bond_orders": [1.89]}, {"donor": "OH", "B3LYP-D4_lengths_Å": [1.922], "ωB97M-V_bond_orders": [0.95]}, {"donor": "H₂O", "B3LYP-D4_lengths_Å": [2.204, 2.442], "ωB97M-V_bond_orders": [0.33, 0.17]}], "ωB97M-V_charges_e": {"Nb": 1.84, "H₂PO₄, on average": -0.57, "H₂O, on average": 0.14, "OH": -0.36, "O": -0.63}, "the_ligands'_movable_protons_are_on": {"phosphoryl O": 4}, "most_positive_proton": {"on": "O", "ωB97M-V_charge_e": 0.453, "B3LYP-D4_bond_length_Å": 0.973}, "ωB97M-V_levels_eV": {"highest filled": -10.966, "lowest empty": 0.166}, "ωB97M-V_dipole_D": 17.76, "ωB97M-V_SMD_solvation_energy_kJ_per_mol": -209.0, "B3LYP-D4_zero_point_energy_kJ_per_mol": 377.9, "symmetry_number": 0.5, "searched": {"relaxations by the learned potential": 308, "constitutions ranked by DFT": 32, "forms that DFT began to relax": 9}, "other_forms": [{"form": "[NbO(H₂PO₄)(H₃PO₄)(OH)₂(H₂O)]", "spin": "singlet", "shape": "octahedral", "donors": {"phosphoryl O of H₃PO₄": 1, "phosphoryl O of H₂PO₄": 1, "O": 1, "OH": 2, "H₂O": 1}, "the_ligands'_movable_protons_are_on": {"phosphoryl O": 5}, "free_energy_above_it_with_no_outer_waters_kJ_per_mol": {"ωB97M-V": 3.8, "PBE0-D3(BJ)": 3.8, "r²SCAN-D4": 1.3, "LC-ωPBE-D3(BJ)": 4.8}}], "B3LYP-D4_harmonic_wavenumbers_cm⁻¹": "48 63 86 103 110 123 137 143 152 155 175 180 184 193 195 209 217 242 256 273 288 343 346 366 377 389 400 412 453 470 472 496 500 529 533 559 596 640 660 711 789 812 876 895 916 920 930 986 1003 1024 1047 1128 1165 1213 1274 1566 1610 2912 3256 3492 3723 3738 3743 3769 3800 3803", "B3LYP-D4_atoms_Å": "Nb 0.000 0.000 0.000; O 0.689 -1.858 -0.539; P 1.505 -3.103 -0.168; O 1.368 -4.163 -1.330; O 1.101 -3.737 1.121; O 3.040 -2.711 -0.192; O 0.732 -0.243 1.847; P 1.931 -0.824 2.641; O 1.506 -2.216 3.218; O 3.171 -0.864 1.801; O 2.082 -0.002 3.978; O 2.339 0.551 -0.433; O -0.104 1.919 -0.039; O -1.666 -0.358 0.253; O -0.042 0.129 -2.200; H 3.260 -2.049 0.520; H 0.689 2.441 -0.246; H 0.406 -0.575 -2.700; H 2.436 0.899 3.873; H 0.195 0.975 -2.617; H 1.535 -3.828 -2.229; H 2.691 0.181 -1.258; H 2.873 0.141 0.285; H 1.320 -2.890 2.484", "forms_compared_with_outer_waters": {"about": "Each is from its own search, and as DFT left it. Their free energies are by ωB97M-V and the learned potential's vibrations, and are unsure by about 10 kJ/mol. ", "forms": [{"form": "[NbO(H₂PO₄)₂(OH)(H₂O)₂]", "spin": "singlet", "shape": "octahedral", "donors": {"phosphoryl O of H₂PO₄": 2, "H₂O": 2, "OH": 1, "O": 1}, "the_ligands'_movable_protons_are_on": {"phosphoryl O": 4}, "free_energy_kJ_per_mol": 0}, {"form": "[NbO(H₂PO₄)(H₃PO₄)(OH)₂(H₂O)]", "spin": "singlet", "shape": "octahedral", "donors": {"phosphoryl O of H₃PO₄": 1, "phosphoryl O of H₂PO₄": 1, "O": 1, "OH": 2, "H₂O": 1}, "the_ligands'_movable_protons_are_on": {"phosphoryl O": 5}, "free_energy_kJ_per_mol": 29}]}, "its_clusters_with_outer_waters": [{"hydrogen_bonds_given_to_the_outer_waters": 7, "hydrogen_bonds_taken_from_them": 7, "ωB97M-V_charge_on_them_e": 0.4, "B3LYP-D4_bonds_to_the_centre_Å": {"phosphoryl O of H₂PO₄": [1.985, 2.013], "O": [1.756], "OH": [1.931], "H₂O": [2.127, 2.403]}, "ωB97M-V_chemical_potential_less_that_with_no_outer_waters_kJ_per_mol": -52.7}], "the_first_cluster's_B3LYP-D4_atoms_Å": "Nb 0.000 0.000 0.000; O 0.490 -1.952 -0.047; P 0.691 -3.446 0.256; O -0.603 -4.214 -0.183; O 1.000 -3.727 1.693; O 1.806 -3.967 -0.727; O 0.294 -0.044 1.963; P 1.247 -0.579 3.073; O 0.716 -1.972 3.553; O 2.664 -0.637 2.580; O 1.043 0.341 4.314; O 2.393 0.203 0.076; O 0.122 1.920 -0.169; O -1.750 -0.128 -0.081; O 0.363 -0.188 -2.087; H 2.790 -3.690 -0.506; H 0.921 2.404 0.144; H 0.852 -0.945 -2.520; H 1.083 1.353 4.060; H 0.295 0.622 -2.657; H -0.934 -3.984 -1.127; H 2.942 -0.196 -0.646; H 2.690 -0.202 0.931; H 0.820 -2.700 2.840; O 1.719 -2.253 -3.020; H 1.690 -2.999 -2.384; H 1.628 -2.634 -3.907; O 4.309 -2.771 2.373; H 3.708 -1.996 2.511; H 5.172 -2.486 2.708; O 1.110 2.762 3.560; H 0.180 2.963 3.275; H 1.637 2.778 2.728; O -1.449 3.283 2.802; H -1.977 2.484 2.554; H -1.452 3.840 2.008; O -2.895 1.696 -2.094; H -2.576 1.119 -1.375; H -2.073 1.970 -2.544; O 4.189 -3.275 -0.280; H 4.246 -2.424 -0.770; H 4.286 -3.054 0.684; O 3.866 -1.004 -1.837; H 3.208 -1.399 -2.454; H 4.509 -0.528 -2.383; O -0.181 2.256 -2.936; H -0.002 2.472 -1.994; H 0.333 2.886 -3.464; O 2.417 2.780 1.072; H 2.716 1.916 0.712; H 3.069 3.437 0.785; O -2.935 1.056 2.186; H -2.598 0.630 1.368; H -3.857 1.280 1.991; O -1.424 -3.558 -2.532; H -0.684 -3.092 -2.955; H -2.099 -2.854 -2.334; O -3.253 -1.738 -1.760; H -3.561 -1.125 -2.444; H -2.756 -1.171 -1.127"}], "run_times": ["a search by a learned potential (OrbMol-v2, with a cheap continuum), with single points by B3LYP-D4 in C-PCM water in PySCF (22 atoms): 378 s on 16 vCPUs (AMD EPYC).", "relaxation of the likeliest forms by B3LYP-D4 in C-PCM water, in PySCF, 3 runs (19 to 22 atoms): 442 to 562 s each on 8 vCPUs (AMD EPYC, Intel Xeon).", "a search by a learned potential (OrbMol-v2, with a cheap continuum), with single points and forces by B3LYP-D4 in C-PCM water in PySCF, 3 runs (22 to 27 atoms): 401 to 968 s each on 16 vCPUs (AMD EPYC).", "a search by a learned potential (OrbMol-v2, with a cheap continuum), with single points by B3LYP-D4 in C-PCM water in PySCF, 2 runs (3 to 8 atoms): 18 to 64 s each on 8 vCPUs (AMD EPYC).", "relaxation of the likeliest forms by B3LYP-D4 in C-PCM water, in PySCF, 2 runs (3 to 8 atoms): 17 to 136 s each on 4 vCPUs (AMD EPYC).", "vibrations by B3LYP-D4 in C-PCM water, in PySCF, 2 runs (3 to 8 atoms): 5 to 113 s each on 4 vCPUs (AMD EPYC).", "def2-TZVPD single points in PySCF, in four functionals in SMD water, and in ωB97M-V also in C-PCM and a vacuum, 11 runs (3 to 19 atoms): 11 to 820 s each on 4 vCPUs (AMD EPYC, Intel Xeon).", "vibrations by B3LYP-D4 in C-PCM water, in PySCF, 4 runs (16 to 24 atoms): 299 to 1,356 s each on 16 vCPUs (AMD EPYC).", "a search for forms with more bound waters by a learned potential (OrbMol-v2, with a cheap continuum), with single points by B3LYP-D4 in C-PCM water in PySCF, 2 runs (22 to 27 atoms): 64 to 139 s each on 8 vCPUs (AMD EPYC).", "a search of outer waters by a learned potential (OrbMol-v2, with a cheap continuum), 6 runs (44 to 60 atoms): 655 to 1,287 s each on 32 vCPUs (AMD EPYC).", "relaxation with outer waters by B3LYP-D4 in C-PCM water, in PySCF, 5 runs (44 to 55 atoms): 554 to 1,958 s each on 16 vCPUs (AMD EPYC, Intel Xeon).", "a search of outer waters by a learned potential (OrbMol-v2, with a cheap continuum), with a closed-shell stand-in for the centre, 3 runs (55 to 60 atoms): 1,581 to 1,733 s each on 32 vCPUs (AMD EPYC).", "vibrations with outer waters by B3LYP-D4 in C-PCM water, in PySCF, 10 runs (44 to 60 atoms): 1,465 to 4,063 s each on 32 vCPUs (AMD EPYC, Intel Xeon).", "def2-TZVPD single points in PySCF, in three functionals in SMD water, 3 runs (55 to 60 atoms): 866 to 1,581 s each on 32 vCPUs (AMD EPYC, Intel Xeon).", "def2-TZVPD single points in PySCF, in three functionals in SMD water, 3 runs (44 atoms): 518 to 603 s each on 16 vCPUs (Intel Xeon).", "relaxation of the likeliest forms by B3LYP-D4 in C-PCM water, in PySCF (27 atoms): 969 s on 16 vCPUs (AMD EPYC).", "def2-TZVPD single points in PySCF, in four functionals in SMD water, and in ωB97M-V also in C-PCM and a vacuum, 4 runs (24 atoms): 697 to 1,186 s each on 8 vCPUs (AMD EPYC).", "relaxation with outer waters by B3LYP-D4 in C-PCM water, in PySCF, 4 runs (60 atoms): 852 to 2,014 s each on 32 vCPUs (AMD EPYC)."]}